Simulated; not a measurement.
{"formula": "K4V2O7", "space_group": "C2/m", "property": "band gap", "method": {"name": "HSE06, without phonons or spin–orbit coupling, but for the values that name the coupling", "program": "dft"}, "notes": ["Coordinates of k are in the reciprocal axes of the conventional cell."], "structure": {"cell": {"a": 10.324, "b": 6.2, "c": 7.211, "beta": 102.11}, "sites": [["K", "2a", 0, 0, 0], ["K", "2c", 0, 0, 0.5], ["K", "4i", 0.3236, 0, 0.3011], ["V", "4i", 0.3624, 0, 0.7975], ["O", "2b", 0, 0.5, 0], ["O", "4i", 0.2139, 0, 0.8587], ["O", "8j", 0.1198, 0.2781, 0.3289]], "relaxed_in": "r²SCAN", "starting_structure": "a calculated one from the Materials Project"}, "values": {"band_gap_eV": 5.07, "gap_type": "indirect", "valence_top_at": "Γ", "conduction_bottom_at": "zone-boundary point k = (1, 0, 0)", "least_direct_gap_eV": 5.11, "least_direct_gap_at": "Γ", "band_gap_with_spin_orbit_eV": 5.07}, "ground_state": {"method": "r²SCAN", "program": "dft", "energy_above_hull_meV_per_atom": 0, "band_gap_eV": 3.87, "magnetic_order": "none"}, "notes_on_the_results": {"notes": ["Spin–orbit coupling doesn't change the gap in r²SCAN on this structure, and so is taken not to change HSE06's."], "on_the_method": {"known_error": "In our tests on 35 oxides of early transition metals to which it gave over 4 eV, HSE06's gap was always wider than the measured one, mostly an edge of absorption, by 1.0 eV on average."}}, "run_times": {"this_property": ["HSE06 single point with band energies (13 atoms, 3×3×3 k-mesh, bands at 6 k-points): 20 s on 16 vCPUs (AMD EPYC).", "r²SCAN+SOC single point with band energies (13 atoms, 48 k-points, with a search for the band edges over many further k-points): 12 s on 16 vCPUs (AMD EPYC).", "Together these used 8.5 vCPU-minutes.", "Of these, the runs added for a study of the band edges with spin–orbit coupling (methods run: r²SCAN+SOC) used 3.2 vCPU-minutes.", "A calculation may also rest on runs that weren't added for it."]}}